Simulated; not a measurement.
{"formula": "KNa2SnF8", "space_group": "P2/m", "property": "effective masses", "method": {"name": "r²SCAN without spin–orbit coupling or phonons, as the bare bands' conductivity masses, averaged over each edge's carriers at 300 K", "program": "The DFT code and BoltzTraP2 26.3.1"}, "notes": ["A carrier's mass is the harmonic mean over directions.", "The distance to the next band is the least at one k-point, among the states within 0.1 eV of the edge.", "The moments are held in their order, which a real crystal may have lost at 300 K. Another order, even of nearly the same energy, can halve or double a heavy mass.", "Values are capped at 50 mₑ. A heavier mass is only rough, and the interpolation's noise can make it far too light.", "The remaining notes are on the crystal's structure and ground state.", "Where the moments lie on non-metals, the gap in r²SCAN can be far narrower than a hybrid functional's.", "r²SCAN can choose the wrong magnetic order, or give one to a crystal that really has none."], "caution": "Some of these results are doubtful; see the notes after them.", "structure": {"cell": {"a": 4.98, "b": 7.55, "c": 4.988, "beta": 90.88}, "sites": [["K", "1a", 0, 0, 0], ["Na", "2l", 0.5, 0.2781, 0.5], ["Sn", "1b", 0, 0.5, 0], ["F", "2m", 0.3089, 0, 0.4485], ["F", "2n", 0.2487, 0.5, 0.3125], ["F", "4o", 0.2144, 0.3079, 0.8408]], "relaxed_in": "r²SCAN", "starting_structure": "a calculated one from the Alexandria database"}, "values": {"electron_mass_mₑ": "over 50", "electron_masses_by_direction_mₑ": {"at 13° from the normal to the ab plane": "over 50", "at 13° from a": "over 50", "along b": "over 50"}, "electron_density_of_states_mass_mₑ": 20, "effective_density_of_conduction_states_at_300_K_per_cm3": 2.2e+21, "distance_to_the_next_conduction_band_of_its_spin_eV": 3.85, "hole_mass_mₑ": "over 50", "hole_masses_by_direction_mₑ": {"at 13° from the normal to the bc plane": 33, "along b": "over 50", "at 13° from c": "over 50"}, "hole_density_of_states_mass_mₑ": 21, "effective_density_of_valence_states_at_300_K_per_cm3": 2.4e+21, "distance_to_the_next_valence_band_of_its_spin_eV": 0.14}, "ground_state": {"method": "r²SCAN", "program": "dft", "energy_above_hull_meV_per_atom": 21, "magnetic_order": "antiferromagnetic"}, "notes_on_the_results": {"notes": ["Electrons: 57 mₑ at 13° from the normal to the ab plane, 99 at 13° from a and 7400 along b, with a harmonic mean of 110. Their density-of-states mass, with all bands and valleys, is 19.5 mₑ. At the edge's own wavevector, the next band of its spin lies 4.33 eV higher. Among the states within 0.1 eV of the edge, that vertical distance falls to about 3.85 eV.", "Holes: 32.8 mₑ at 13° from the normal to the bc plane, 270 along b and 310 at 13° from c, with a harmonic mean of 80. Their density-of-states mass, with all bands and valleys, is 20.6 mₑ. At the edge's own wavevector, the next band of its spin lies 0.21 eV lower. Among the states within 0.1 eV of the edge, that vertical distance falls to about 0.14 eV.", "The gap of these bands, 2.49 eV, is well under HSE06's, 4.46, so their edges may be other states than the real ones, or have other shapes.", "The magnetic cell is twice as large as the crystal's primitive cell. That folds the bands, so the next band can be the same one, brought from another wavevector."], "on_the_method": {"known_error": "We have no test on magnets or on bands as narrow as its electrons' and holes', whose masses depend strongly on the functional, and whose real carriers often hop as small polarons."}}, "run_times": {"this_property": ["r²SCAN single point with band energies, 4 runs (24 atoms, 112 k-points, spin-polarised): from 27 s (bands at 48 k-points) to 60 s (bands at 320 k-points) on 16 vCPUs, summing to 2.9 min.", "BoltzTraP2, band interpolation and Boltzmann transport (24 atoms, 24 bands, 62 irreducible k-points): 6 s on 4 vCPUs (Intel Xeon).", "Together these used 47 vCPU-minutes."]}}